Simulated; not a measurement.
{"formula": "Hf4AsP3", "space_group": "R-3m", "property": "relaxed structure and formation energy", "method": {"name": "r²SCAN", "program": "dft", "known_error": "On compounds other than oxides and halides in our tests, it missed measured formation enthalpies by 0.06 eV per atom and volumes by 1.6% on average. Its competing phases and elements may have used any of our builds. Put on one zero, their energies agreed within 0.13 meV per atom in nine of ten, but about one magnetic run in fifty ended in another state."}, "notes": ["A learned potential took the relaxation's first steps, and DFT finished it. No distortion of lower symmetry was looked for, except any that an order of spins or orbitals brings, so the crystal may be unstable against one.", "The values with spin–orbit coupling rest on a further run, with no atom moved. All the others leave it out.", "The hull is built from a list of measured and predicted phases of these elements, in the same method. Most of those were relaxed by a learned potential and then loosely by DFT, which in a few left the potential's cell as it was.", "In our tests the cohesive energies of 22 transition metals missed by 0.4 eV per atom on average, and a compound carries its elements' errors in proportion.", "The states at the Fermi level are averaged over about 0.1 eV.", "A label such as Hf1 counts that element's sites, in the structure's order.", "Our list of phases has no other structure of this formula, so none was compared."], "structure": {"cell": {"a": 3.719, "c": 36.63}, "sites": [["Hf", "6c", 0, 0, 0.1242], ["Hf", "6c", 0, 0, 0.3797], ["As", "3a", 0, 0, 0], ["P", "3b", 0, 0, 0.5], ["P", "6c", 0, 0, 0.2485]], "relaxed_in": "r²SCAN", "before_relaxation": {"source": "a calculated one from the Alexandria database", "space_group": "R-3m", "cell": {"a": 3.725, "c": 36.829}, "sites": [["Hf", "6c", 0, 0, 0.1241], ["Hf", "6c", 0, 0, 0.38], ["As", "3a", 0, 0, 0], ["P", "3b", 0, 0, 0.5], ["P", "6c", 0, 0, 0.2483]]}}, "values": {"formation_energy_eV_per_atom": -1.299, "energy_above_hull_meV_per_atom": 95, "cohesive_energy_eV_per_atom": 6.11, "band_gap_eV": 0.0, "states_at_fermi_level_per_eV_per_atom": 0.39, "unenhanced_sommerfeld_coefficient_mJ_per_K2_per_mol_of_atoms": 0.92, "density_g_per_cm3": 10.01, "volume_Å3_per_atom": 18.29, "magnetic_order": "none", "formation_energy_with_spin_orbit_eV_per_atom": -1.295, "band_gap_with_spin_orbit_eV": 0.0, "states_at_fermi_level_with_spin_orbit_per_eV_per_atom": 0.39, "dimensions_of_bonding": 3, "is_polar": false, "nearest_neighbours_Å": {"Hf–P": 2.57, "Hf–As": 2.74}, "neighbours": {"Hf1": "6 P (3 at 2.59 and 3 at 2.65 Å) and 12 Hf (3 at 3.57, 6 at 3.72 and 3 at 3.78 Å) [HfP₆ octahedron]", "Hf2": "3 P at 2.57 Å, 3 As at 2.74 Å and 9 Hf (3 at 3.57 and 6 at 3.72 Å) [HfP₃As₃ octahedron, angles 86 to 93°]", "As": "6 Hf at 2.74 Å", "P1": "6 Hf at 2.65 Å", "P2": "6 Hf (3 at 2.57 and 3 at 2.59 Å)"}, "lowest_mixture_of_other_formulas": [{"formula": "HfP", "space_group": "P6_3/mmc", "share_of_atoms": 0.5, "formation_energy_eV_per_atom": -1.437, "structure_is_from": "the Materials Project"}, {"formula": "Hf2AsP", "space_group": "P6_3/mmc", "share_of_atoms": 0.5, "formation_energy_eV_per_atom": -1.352, "structure_is_by_analogy": true}], "energy_above_that_mixture_meV_per_atom": 95}, "notes_on_the_results": {"notes": ["Through its 6 P, Hf1 shares edges with 12 Hf, and corners with 6 Hf (Hf–P–Hf 179 to 180°). Through its 3 As and 3 P, Hf2 shares edges with 12 Hf, and corners with 6 Hf (Hf–P/As–Hf 179 to 180°).", "The formation energy is relative to hcp Hf, black As (not its usual form) and black P (measured enthalpies usually start from red P or else from white P, which lies higher).", "No lower state came from starting with parallel spins."]}, "run_times": {"relaxation_and_ground_state": ["The learned potential PET-MAD, first guess at the structure, which DFT may not use (8 atoms): 17 s on 4 vCPUs (AMD EPYC).", "r²SCAN single point, 5 runs (8 atoms): from 8 s (256 k-points, light settings) to 16 s (675 k-points) on 4 vCPUs (Intel Xeon), summing to 59 s.", "r²SCAN relaxation (8 atoms, 256 k-points, 4 steps): 13 s on 4 vCPUs (Intel Xeon).", "r²SCAN single point with band energies (8 atoms, 432 k-points, bands at 160 k-points): 15 s on 16 vCPUs (Intel Xeon).", "r²SCAN single point with density of states (8 atoms, 128 k-points, 1,024-point k-mesh for the density of states): 14 s on 4 vCPUs (Intel Xeon).", "r²SCAN+SOC single point with density of states (8 atoms, 128 k-points, 1,024-point k-mesh for the density of states): 25 s on 16 vCPUs (Intel Xeon).", "Together these used 18 vCPU-minutes."]}}